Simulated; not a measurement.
{"formula": "RbCo2Se2", "space_group": "I4/mmm", "property": "relaxed structure and formation energy", "method": {"name": "r²SCAN", "program": "dft", "known_error": "On compounds other than oxides and halides in our tests, it missed measured formation enthalpies by 0.06 eV per atom and volumes by 1.6% on average. Its competing phases and elements may have used one too. Put on one zero, their energies agreed within 0.13 meV per atom in nine of ten, but about one magnetic run in fifty ended in another state."}, "notes": ["A learned potential took the relaxation's first steps, and DFT finished it. No distortion of lower symmetry was looked for, except any that an order of spins or orbitals brings, so the crystal may be unstable against one.", "The hull is built from a list of measured and predicted phases of these elements, in the same method. Most of those were relaxed by a learned potential and then loosely by DFT, which in a few left the potential's cell as it was.", "In our tests the cohesive energies of 22 transition metals missed by 0.4 eV per atom on average, and a compound carries its elements' errors in proportion.", "Our list of phases has no other structure of this formula, so none was compared.", "Its gap is called direct or indirect in the zone of the magnetic cell, which is 4 times as large as the crystal's primitive cell and folds its bands.", "r²SCAN's large moments can open a gap in a chalcogenide or pnictide of Fe, Co or Ni that is really a metal, as FeSe is, though a real gap may also be over twice as wide.", "r²SCAN can choose the wrong magnetic order, or give one to a crystal that really has none.", "r²SCAN puts the magnetic metals Cr, Fe and Co too low in energy beside many of their compounds, so this crystal's energy above the hull may be too high."], "caution": "Some of these results are doubtful; see the notes after them.", "values": {"formation_energy_eV_per_atom": -0.603, "energy_above_hull_meV_per_atom": 55, "cohesive_energy_eV_per_atom": 3.65, "band_gap_eV": 0.29, "gap_is_direct": false, "least_direct_gap_eV": 0.32, "density_g_per_cm3": 5.46, "volume_Å3_per_atom": 21.96, "magnetic_order": "antiferromagnetic", "kind_of_order_is_decided_in_this_method": true, "net_moment_μB_per_formula_unit": 0.0, "dimensions_of_bonding": 3, "is_polar": false, "nearest_neighbours_Å": {"Co–Se": 2.44, "Rb–Se": 3.5}, "neighbours": {"Rb": "8 Se at 3.50 Å [RbSe₈ cube]", "Co": "4 Se at 2.44 Å and 4 Co at 2.72 Å [CoSe₄ tetrahedron, angles 104 to 112°]", "Se": "4 Co at 2.44 Å and 4 Rb at 3.50 Å"}, "shortest_distances_of_other_pairs_Å": {"Rb–Rb": 3.85}, "lowest_mixture_of_other_formulas": [{"formula": "Rb2Co3Se4", "space_group": "Ibam", "share_of_atoms": 0.9, "formation_energy_eV_per_atom": -0.731, "structure_is_by_analogy": true}, {"formula": "Co", "share_of_atoms": 0.1}], "energy_above_that_mixture_meV_per_atom": 55}, "structure": {"cell": {"a": 3.851, "c": 14.806}, "sites": [["Rb", "2a", 0, 0, 0], ["Co", "4d", 0, 0.5, 0.25], ["Se", "4e", 0, 0, 0.3517]], "relaxed_in": "r²SCAN", "before_relaxation": {"source": "a calculated one from the Materials Project", "space_group": "I4/mmm", "cell": {"a": 3.917, "c": 13.952}, "sites": [["Rb", "2a", 0, 0, 0], ["Co", "4d", 0, 0.5, 0.25], ["Se", "4e", 0, 0, 0.3441]]}}, "measured": ["The measured magnetic order is ferromagnetic, at 2 K, by magnetisation measurements, on a single crystal (Huang et al., arXiv:2103.06528, 2021).", "The measured direction of the moments is along a, by neutron diffraction, on a single crystal (Huang et al., arXiv:2103.06528, 2021).", "A real order can be non-collinear, or repeat over a longer distance than any of the few arrangements that are calculated."], "notes_on_the_results": {"notes": ["Through its 4 Se, Co shares edges with 4 Co, and corners with 4 Co (Co–Se–Co 104°). That count leaves out Rb.", "The formation energy is relative to bcc Rb, ferromagnetic fcc Co (lower in r²SCAN than its usual form) and trigonal Se.", "The relaxed crystal is itself among the listed phases, one from the Materials Project, and the Materials Project or the COD lists a sample in its space group.", "In its magnetic order, a distortion strains the crystal by up to 0.4% and shifts atoms by up to 0.09 Å, which is averaged out in the structure that is given."]}, "run_times": {"relaxation_and_ground_state": ["r²SCAN single point, 11 runs: from 8 s (5 atoms, 100 k-points, spin-polarised) to 38 s (5 atoms, 800 k-points, spin-polarised) on 4 vCPUs (AMD EPYC), summing to 3.3 min.", "r²SCAN single point, 7 runs (spin-polarised): from 11 s (20 atoms, 100 k-points, light settings) to 48 s (20 atoms, 288 k-points) on 16 vCPUs (AMD EPYC), summing to 2.2 min.", "r²SCAN relaxation, 2 runs (5 atoms, 400 k-points, 6 steps): 17 s and 21 s (spin-polarised) on 4 vCPUs (AMD EPYC).", "r²SCAN relaxation, 3 runs (spin-polarised): from 9 s (5 atoms, 400 k-points, 2 steps) to 24 s (20 atoms, 48 k-points, 6 steps) on 16 vCPUs (AMD EPYC), summing to 45 s.", "r²SCAN single point, 2 runs (10 atoms, 200 k-points, spin-polarised, light settings): 26 to 32 s each on 4 vCPUs (AMD EPYC).", "r²SCAN single point with band energies, 2 runs (20 atoms, 288 k-points, spin-polarised): 42 s (bands at 20 k-points) and 66 s (bands at 81 k-points) on 16 vCPUs (AMD EPYC).", "Together these used 95 vCPU-minutes."]}}